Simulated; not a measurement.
{"formula": "Ag2RuCl6", "space_group": "P-1", "property": "effective masses", "method": {"name": "r²SCAN+rVV10 without spin–orbit coupling or phonons, as the bare bands' conductivity masses, averaged over each edge's carriers at 300 K", "program": "The DFT code and BoltzTraP2 26.3.1", "known_error": "We have no test on magnets or on bands as narrow as its holes', whose masses depend strongly on the functional, and whose real carriers often hop as small polarons."}, "notes": ["A carrier's mass is the harmonic mean over directions.", "The distance to the next band is the least at one k-point, among the states within 0.1 eV of the edge.", "The moments are held in their order, which a real crystal may have lost at 300 K. Another order, even of nearly the same energy, can halve or double a heavy mass.", "The remaining notes are on the crystal's structure and ground state.", "Without a U, the gap in r²SCAN+rVV10 of a compound with moments on an open d shell can be several times too narrow.", "r²SCAN+rVV10 can choose the wrong magnetic order, or give one to a crystal that really has none."], "caution": "Some of these results are doubtful; see the notes after them.", "values": {"electron_mass_mₑ": 2.2, "electron_masses_by_direction_mₑ": {"at 11° from [10−1]": 1.4, "at 6° from b": 2.5, "at 2° from [1−11]": 3.8}, "electron_density_of_states_mass_mₑ": 1.9, "effective_density_of_conduction_states_at_300_K_per_cm3": 6.6e+19, "distance_to_the_next_conduction_band_of_its_spin_eV": 0.12, "hole_mass_mₑ": 3.5, "hole_masses_by_direction_mₑ": {"at 5° from [10−1]": 2.1, "at 21° from the normal to the ac plane": 2.8, "at 3° from [111]": 25}, "hole_density_of_states_mass_mₑ": 5.1, "effective_density_of_valence_states_at_300_K_per_cm3": 2.9e+20, "distance_to_the_next_valence_band_of_its_spin_eV": 0.26}, "structure": {"cell": {"a": 6.272, "b": 6.313, "c": 6.516, "alpha": 61.83, "beta": 63.71, "gamma": 66.88}, "sites": [["Ag", "2i", 0.2275, 0.3147, 0.2596], ["Ru", "1a", 0, 0, 0], ["Cl", "2i", 0.1785, 0.3285, 0.6956], ["Cl", "2i", 0.2289, 0.9217, 0.2373], ["Cl", "2i", 0.3095, 0.7241, 0.8174]], "relaxed_in": "r²SCAN+rVV10", "starting_structure": "a calculated one, made by putting other elements into a structure from the Materials Project or the Crystallography Open Database and relaxing it with the learned potential PET-OMat"}, "ground_state": {"method": "r²SCAN+rVV10", "program": "dft", "energy_above_hull_meV_per_atom": 0, "magnetic_order": "antiferromagnetic", "kind_of_order_is_decided_in_this_method": false}, "notes_on_the_results": {"notes": ["HSE06 puts a band edge in another valley, so the masses may differ from these.", "The gap of these bands, 0.21 eV, is well under HSE06's, 1.38, so their edges may be other states than the real ones, or have other shapes.", "The magnetic cell is twice as large as the crystal's primitive cell. That folds the bands, so the next band can be the same one, brought from another wavevector.", "The remaining notes are on the crystal's structure and ground state.", "The crystal's relaxation began in space group R-3 with 9 atoms in the primitive cell, and didn't keep that symmetry.", "The magnetic order is undecided, since the states that were compared may fill their orbitals differently.", "The ground state leaves out spin–orbit coupling, which is strong on Ru, and can change or remove the moments, and with them the order and any gap."]}, "run_times": {"this_property": ["r²SCAN+rVV10 single point with band energies, 6 runs (18 atoms, 256 k-points, spin-polarised): from 25 s (bands at 1 k-point) to 98 s (bands at 290 k-points) on 16 vCPUs, summing to 4.9 min.", "BoltzTraP2, band interpolation and Boltzmann transport (18 atoms, 10 bands, 364 irreducible k-points): 6 s on 4 vCPUs (Intel Xeon).", "Together these used 78 vCPU-minutes."]}}